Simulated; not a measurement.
{"formula": "YAl2", "space_group": "Fd-3m", "property": "the elastic constants, and the bulk, shear and Young's moduli", "method": {"name": "small strains, starting from the crystal as relaxed in MS2", "program": "VASP 6.6.1", "run_in": "MS2", "as_run": ["VASP strained the relaxed crystal, in MS2."], "in_general": "The cell is strained slightly along each independent direction, its atoms are relaxed, and the elastic constants are read from the stresses, in the ground state's own method and magnetic order. The moduli are Hill's means for a dense polycrystal at 0 K. They say how a perfect crystal gives at first, and nothing of when it yields or breaks. Our DFT code, VASP or ABINIT gives the forces and stresses, and our own scripts fit the constants to them. Outside our DFT code they also relax the atoms, and they correct VASP's stress for its cutoff."}, "notes": ["VASP strained the relaxed crystal, in MS2."], "values": {"bulk_modulus_in_GPa": 85, "shear_modulus_in_GPa": 65, "Young's_modulus_in_GPa": 156}, "structure": {"origin_choice": 2, "cell": {"a": 7.841}, "sites": [["Y", "8a", 0.125, 0.125, 0.125], ["Al", "16d", 0.5, 0.5, 0.5]], "relaxed_in": "MS2", "starting_structure": "a calculated one from the Materials Project"}, "notes_on_the_results": {"notes": ["Elastic constants in GPa (atoms relaxed under strains of about 2%): C₁₁ = 187, C₁₂ = 34.2, C₄₄ = 59.0.", "A polycrystal, by Hill's mean: bulk modulus 85.2 GPa, shear modulus 65.4 GPa, Young's modulus 156 GPa, Poisson's ratio 0.19."]}, "run_times": {"this_calculation": ["The learned potential PET-OMat, finite-difference Hessian to precondition DFT's relaxation, 2 runs (6 atoms): 9 to 10 s each on 4 vCPUs (AMD EPYC).", "VASP, MS2 relaxation in a fixed cell for the elastic constants, 2 runs (6 atoms, 12×12×12 k-mesh, 3 steps): 6.5 to 6.8 min each on 16 vCPUs (AMD EPYC).", "Together these used 3.6 vCPU-hours."]}}